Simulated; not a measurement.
{"formula": "Hf4AuGa3", "space_group": "Pmm2", "property": "plasma frequency and Fermi velocity", "method": {"name": "r²SCAN", "program": "The DFT code and BoltzTraP2 26.3.1", "known_error": "In our tests on 28 metals, its plasma frequencies missed the measured ones by 13% in the median and were mostly too high, most of all in the magnets Fe and FeSn, at 1.7 and 2.6 times the measured."}, "notes": ["BoltzTraP2 interpolated the bands from 245 irreducible k-points. The sums over the Fermi surface are at 300 K, without spin–orbit coupling. The plasma frequency is Drude's, unscreened. All electrons are taken to have one mean free path λ, which isn't calculated. Correlations that make electrons heavier are left out."], "structure": {"cell": {"a": 3.857, "b": 3.841, "c": 10.233}, "sites": [["Hf", "1a", 0, 0, 0], ["Hf", "1b", 0, 0.5, 0.281], ["Hf", "1c", 0.5, 0, 0.4872], ["Hf", "1d", 0.5, 0.5, 0.7863], ["Au", "1a", 0, 0, 0.7211], ["Ga", "1b", 0, 0.5, 0.5497], ["Ga", "1c", 0.5, 0, 0.2178], ["Ga", "1d", 0.5, 0.5, 0.0568]], "relaxed_in": "r²SCAN", "starting_structure": "a calculated one from the Alexandria database"}, "values": {"plasma_frequency_eV": 3.55, "rms_fermi_velocity_1e5_m_per_s": 3.74, "resistivity_times_mean_free_path_1e-16_ohm_m2": 15.4, "lowest_plasma_frequency_eV": 1.93, "highest_plasma_frequency_eV": 4.66, "resistivity_times_mean_free_path_along_best_axis_1e-16_ohm_m2": 9.14, "resistivity_times_mean_free_path_along_worst_axis_1e-16_ohm_m2": 46.6}, "ground_state": {"method": "r²SCAN", "program": "dft", "energy_above_hull_meV_per_atom": 59, "magnetic_order": "none"}, "notes_on_the_results": {"notes": ["The plasma frequency is 4.66 eV along b, 3.53 along a and 1.93 along c, with a root mean square of 3.55. On their own k-mesh, these sums have 0.65 states per eV and atom at the Fermi level.", "The resistivity times λ is 9.14 × 10⁻¹⁶ Ω m² along b, 15.7 along a and 46.6 along c, with a harmonic mean of 15.4."]}, "run_times": {"this_property": ["r²SCAN single point with band energies (8 atoms, 288 k-points, bands at 100 k-points): 33 s on 4 vCPUs (AMD EPYC).", "r²SCAN single point with band energies, 2 runs (8 atoms, 288 k-points): 19 s (bands at 245 k-points) and 32 s (bands at 320 k-points) on 16 vCPUs (AMD EPYC).", "BoltzTraP2, band interpolation and Boltzmann transport, 2 runs (8 atoms, 7 bands): 3 s (100 irreducible k-points) and 4 s (245 irreducible k-points) on 4 vCPUs (AMD EPYC).", "Together these used 16 vCPU-minutes."]}}